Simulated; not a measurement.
{"formula": "C5H6F6O2", "space_group": "P1", "property": "refractive index and optical absorption", "method": {"name": "r²SCAN+rVV10 by independent particles, moved to HSE06's gap, without excitons, local fields, phonons or spin–orbit coupling", "program": "dft", "known_error": "In our tests on three crystals of molecules or rare-gas atoms the refractive index was 6 to 9% too high, partly because their relaxed cells are denser than the measured ones."}, "notes": ["The onsets rest on HSE06's gap, which is too narrow in such crystals, and leave out excitons, which lower a real edge and so take back much of that error, or reverse it. In our two tests, that gap lay 0.3 and 0.4 eV above the measured edge of absorption.", "The remaining notes are on the crystal's structure and ground state.", "In a crystal of molecules, the gap in r²SCAN+rVV10 was typically 35 to 45% narrower than by G₀W₀ in our tests."], "structure": {"cell": {"a": 4.736, "b": 6.751, "c": 11.006, "alpha": 83.51, "beta": 83.92, "gamma": 85.21}, "sites": [["C", "1a", 0, 0, 0], ["C", "1a", 0.0258, 0.2279, 0.9832], ["C", "1a", 0.1834, 0.3009, 0.8611], ["C", "1a", 0.266, 0.2984, 0.356], ["C", "1a", 0.3863, 0.2328, 0.4779], ["C", "1a", 0.474, 0.0065, 0.4982], ["C", "1a", 0.5295, 0.92, 0.6303], ["C", "1a", 0.6755, 0.7101, 0.6372], ["C", "1a", 0.8005, 0.6944, 0.1282], ["C", "1a", 0.8788, 0.908, 0.1278], ["H", "1a", 0.0149, 0.5719, 0.8208], ["H", "1a", 0.0745, 0.2541, 0.7876], ["H", "1a", 0.072, 0.224, 0.353], ["H", "1a", 0.4, 0.232, 0.856], ["H", "1a", 0.3759, 0.571, 0.3124], ["H", "1a", 0.4222, 0.2544, 0.2819], ["H", "1a", 0.5123, 0.5964, 0.799], ["H", "1a", 0.5511, 0.6164, 0.5915], ["H", "1a", 0.6252, 0.6934, 0.0718], ["H", "1a", 0.8877, 0.7149, 0.5883], ["H", "1a", 0.8866, 0.5809, 0.2924], ["H", "1a", 0.9851, 0.6083, 0.0874], ["O", "1a", 0.1928, 0.5105, 0.8523], ["O", "1a", 0.2009, 0.5072, 0.3463], ["O", "1a", 0.7004, 0.6354, 0.7606], ["O", "1a", 0.7143, 0.6145, 0.2487], ["F", "1a", 0.0784, 0.9129, 0.2077], ["F", "1a", 0.1562, 0.2778, 0.0788], ["F", "1a", 0.1953, 0.2835, 0.5726], ["F", "1a", 0.2628, 0.9093, 0.9744], ["F", "1a", 0.2681, 0.904, 0.4625], ["F", "1a", 0.2737, 0.9158, 0.7002], ["F", "1a", 0.6228, 0.3329, 0.484], ["F", "1a", 0.6481, 0.0261, 0.1668], ["F", "1a", 0.6853, 0.0481, 0.6771], ["F", "1a", 0.7147, 0.971, 0.4233], ["F", "1a", 0.758, 0.3207, 0.9913], ["F", "1a", 0.8326, 0.9568, 0.9155]], "relaxed_in": "r²SCAN+rVV10", "starting_structure": "a measured one from the Crystallography Open Database"}, "values": {"refractive_index_at_long_wavelengths": 1.47, "electronic_permittivity": 2.16, "refractive_index_at_589_nm": 1.48, "refractive_index_at_589_nm_by_polarisation": {"at 40° from c": 1.45, "at 45° from b": 1.48, "along a": 1.49}, "birefringence_at_long_wavelengths": 0.038, "birefringence_at_589_nm": 0.039, "abbe_number": 99, "onset_of_direct_absorption_at_1_per_μm_eV": 7.77, "onset_above_band_gap_eV": 0.11, "onset_of_direct_absorption_at_10_per_μm_eV": 8.76, "direct_absorption_at_589_nm_per_μm": 0, "efficiency_of_an_ideal_solar_cell_0.5_μm_thick_by_direct_absorption_percent": 0.0}, "ground_state": {"method": "r²SCAN+rVV10", "program": "dft", "energy_above_hull_meV_per_atom": 245, "magnetic_order": "none"}, "notes_on_the_results": {"notes": ["Every transition is moved up by 1.37 eV, which makes the least direct gap 7.66 eV, as in HSE06. That is also its band gap.", "The transition across r²SCAN+rVV10's least direct gap, at Γ, is weak: its Kane energy 2|p|²/m is 0.15 eV, as a mean over polarisations. No transition at that point up to 3.0 eV higher has a mean Kane energy of 1 eV.", "Some polarisation reaches 1 per μm at 7.70 eV, and at 8.30 eV all of them do, a spread of 0.60 eV. The first polarisation lies at 52° from b and the last at 33° from c, 83° apart.", "Up to 15 eV, the mean ε₂, smoothed by 0.1 eV, has peaks of 0.44 at 8.9 eV, 2.1 at 12.5 eV and 2.2 at 13.4 eV.", "The remaining notes are on the crystal's structure and ground state.", "Its volume ends 8% smaller than in the measured structure from which it began. The calculation leaves out thermal and zero-point expansion."]}, "run_times": {"this_property": ["HSE06 single point with band energies (38 atoms, 18 k-points, bands at 6 k-points): 36 s on 16 vCPUs (Intel Xeon).", "r²SCAN+rVV10 single point with independent-particle optics (38 atoms, 48 k-points, 12-point k-mesh for the optics, 173 bands, k·p interpolation between the k-points): 39 s on 16 vCPUs (Intel Xeon).", "r²SCAN+rVV10 single point with independent-particle optics (38 atoms, 48 k-points, 1 k-point for the optics, 65 empty bands): 33 s on 16 vCPUs (Intel Xeon).", "Together these used 29 vCPU-minutes."]}}